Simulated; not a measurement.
{"formula": "W2N3", "space_group": "P6_3/mmc", "property": "phonon-limited electrical resistivity", "method": {"name": "An attempt at harmonic phonons and their coupling to the electrons by linear response in PBEsol, with spin–orbit coupling", "program": "dft", "known_error": "In our tests on 16 heavy metals it gave 0.6 to 1.3 times the measured resistivities, and typically 0.85 times."}, "notes": ["The second relaxation and the linear response have no dispersion forces.", "The second relaxation has no spin–orbit coupling.", "It's in PBEsol since we don't run r²SCAN's linear response with spin–orbit coupling.", "The remaining notes are on the crystal's structure and ground state.", "A real form can lie above another if it is made at high pressure or temperature. DFT can also misrank two forms, as r²SCAN puts rutile above anatase, and hcp Co above bcc."], "structure": {"cell": {"a": 2.889, "c": 15.406}, "sites": [["W", "4f", "1/3", "2/3", 0.6553], ["N", "2c", "1/3", "2/3", 0.25], ["N", "4f", "1/3", "2/3", 0.0833]], "relaxed_in": "r²SCAN+rVV10", "starting_structure": "a calculated one from the Materials Project"}, "values": {"resistivity_300K_microohm_cm": null}, "ground_state": {"method": "r²SCAN+rVV10", "program": "dft", "energy_above_hull_meV_per_atom": 380, "magnetic_order": "none"}, "notes_on_the_results": {"notes": ["No value is given. In PBEsol it has an imaginary harmonic phonon, of 0.9i meV at Γ, which is small enough to be an error of the meshes or the functional. Over the two modes of that frequency, N has 60% of the atoms' mean square displacement and W 40%. That displacement is 100% in the plane of a and b. N moves almost rigidly with its nearest neighbours (W). There were 2 runs, in which the phonons' mesh, the k-points and the Fermi surface's mesh stood for supercells of the following widths. At 12, 35 and 92 Å, a calculated phonon was imaginary, at 0.9i meV. At 12, 46 and 92 Å, the same happened. For the linear response, the crystal was first relaxed again in PBEsol, where its volume is 2.7% larger and its cell's proportions change by 3%.", "The remaining notes are on the crystal's structure and ground state.", "The crystal lies 380 meV per atom above another structure of this formula, one from the Materials Project in space group Cm."]}, "run_times": {"this_property": ["PBEsol single point (10 atoms, 128 k-points): 6 s on 4 vCPUs (AMD EPYC).", "PBEsol relaxation (10 atoms, 507 k-points, 10 steps): 19 s on 4 vCPUs (AMD EPYC).", "PBEsol relaxation (10 atoms, 1,156 k-points, 3 steps): 8 s on 16 vCPUs (AMD EPYC).", "PBEsol+SOC DFPT electron–phonon coupling with its ground state, Boltzmann resistivity and Eliashberg equations, completed despite an imaginary phonon, 2 runs (10 atoms, 16-point q-mesh, 8,192-point fine k- and q-mesh): 56 min (432 k-points) and 62 min (1,024 k-points) on 60 vCPUs (Intel Xeon).", "Together these used 119 vCPU-hours."]}}